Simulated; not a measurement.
{"material": "amorphous Sn₄₀In₂₈Al₂₅Ga₇ oxide", "nominal_atomic_percent": {"Al": 9.26, "Ga": 2.59, "In": 10.37, "O": 62.96, "Sn": 14.81}, "how_its_cells_were_made": "The learned potential PET-MAD-S 1.6 cooled 6 melts of about 100 atoms (starting temperature 3500 to 4100 K) at 78 to 240 K/ps, with its pressure corrected to DFT's, to 45% of their starting temperature, and then to 300 K in a few ps. VASP, in r²SCAN+rVV10 without spin, then relaxed each glass's atoms and volume at 0 K. Springs kept the hot anions from pairing. So fast a quench leaves more disorder than a real glass has, and the composition may really crystallise or unmix.", "cell": "Number 1 of 6. One cell's values scatter about the glass's.", "atoms_in_the_cell": {"Al": 9, "Ga": 3, "In": 10, "O": 63, "Sn": 15}, "structure": {"method": "A learned potential's quench, last relaxed in r²SCAN+rVV10 by our DFT code.", "cubic_cell_side_angstrom": 10.638, "positions_angstrom": {"Al": [[4.88, 4.88, 8.35], [2.22, 4.69, 9.96], [10.48, 9.24, 5.8], [7.63, 9.04, 5.67], [1.56, 8.92, 10.38], [5.87, 4.89, 2.13], [6.06, 10.21, 9.31], [0.39, 4.87, 4.9], [5.66, 7.16, 6.23]], "Ga": [[4.72, 2.61, 10.61], [7.96, 1.37, 5.74], [9.87, 8.14, 0.59]], "In": [[2.85, 10.17, 7.67], [2.61, 3.3, 2.64], [8.33, 2.16, 0.37], [10.24, 4.05, 8.27], [10.62, 5.01, 1.33], [4.2, 7.68, 9.25], [3.43, 6.67, 1.84], [7.92, 10.02, 2.79], [3.88, 5.18, 5.02], [3.97, 10.29, 0.93]], "O": [[7.07, 7.96, 2.87], [3.04, 3.22, 4.73], [7.46, 7.46, 6.52], [6.3, 1.69, 6.71], [0.6, 4.05, 3.32], [4.22, 4.9, 2.89], [8.92, 1.6, 7.31], [1.18, 1.78, 1.76], [9.8, 6.78, 2.01], [5.96, 5.78, 5.16], [9.0, 9.68, 6.71], [8.37, 9.17, 0.91], [3.84, 6.91, 6.35], [5.92, 3.15, 4.32], [0.84, 1.41, 4.42], [0.64, 7.78, 6.5], [0.64, 9.27, 1.25], [0.86, 9.03, 4.32], [9.33, 5.49, 4.82], [2.96, 3.02, 10.13], [3.75, 5.59, 9.51], [7.67, 4.22, 6.92], [3.64, 7.7, 3.65], [8.62, 2.68, 4.6], [3.09, 1.5, 6.94], [0.64, 7.08, 10.48], [5.59, 10.16, 2.46], [7.52, 9.16, 8.77], [7.37, 0.93, 9.33], [3.99, 1.93, 1.77], [5.03, 0.81, 10.22], [5.79, 6.48, 8.15], [2.23, 8.35, 8.7], [1.79, 5.91, 4.74], [7.47, 1.31, 2.06], [9.77, 0.37, 2.86], [0.82, 2.26, 8.32], [9.93, 0.97, 10.2], [4.76, 9.51, 8.24], [5.59, 8.9, 10.54], [1.4, 5.3, 8.43], [5.64, 3.5, 9.15], [0.31, 3.69, 6.19], [2.21, 0.01, 10.05], [8.53, 3.55, 9.44], [4.46, 4.11, 6.83], [8.99, 8.51, 4.55], [5.85, 8.72, 5.33], [5.48, 6.33, 1.14], [6.01, 3.37, 1.25], [9.27, 3.41, 1.73], [0.54, 3.84, 10.33], [4.75, 0.92, 4.44], [2.97, 10.2, 2.75], [7.39, 5.19, 3.03], [0.79, 10.52, 6.84], [9.5, 6.15, 8.1], [8.08, 6.76, 10.37], [3.17, 9.53, 5.66], [3.13, 8.27, 0.5], [10.33, 8.97, 9.28], [2.16, 5.12, 1.18], [7.47, 10.61, 4.75]], "Sn": [[1.19, 1.81, 10.27], [7.44, 4.39, 4.97], [7.25, 2.72, 8.18], [6.84, 7.79, 0.9], [9.15, 10.53, 8.59], [4.55, 2.33, 5.84], [7.8, 7.13, 8.43], [8.57, 6.83, 3.56], [2.29, 7.78, 5.25], [1.17, 1.85, 6.37], [5.71, 1.75, 2.81], [0.58, 7.13, 8.41], [10.07, 2.33, 3.19], [4.49, 9.59, 4.11], [1.04, 10.42, 2.87]]}}, "density": {"method": "The volume that VASP's r²SCAN+rVV10 gave after the learned potential's quench.", "known_error": "It was 4% from the measured density (root mean square) in 45 oxide glasses and dense films.", "g_per_cm3": 6.05}, "thermal_conductivity": {"method": "Calculated by the harmonic theory of Allen and Feldman, in r²SCAN+rVV10 without spin, by our plane-wave PAW DFT code. That relaxed the cell's atoms again at its volume, to 0.003 eV/Å, and found its force constants by perturbation theory, at 500 eV and Γ. They were interpolated to 4×4×4 wavevectors, with the long-ranged forces of the Born charges. A mode's diffusivity sums its couplings to the others by the heat flux, and we gave that sum's delta function a Gaussian's standard deviation of 1.2 meV, which is four spacings of the lower half of the modes. The modes have Bose–Einstein statistics, and the structure is frozen at every temperature. Anharmonicity, the long free paths of sound waves, any electrons' heat and a film's interfaces are left out.", "known_error": "It usually reads low, and it failed its check on films. For about 55 bulk oxide glasses at room temperature, it gave a median 0.8 of the measured value, and 0.65 to 1.1 for eight in ten. About a quarter of those were measured as diffusivities, which we multiplied by our own heat capacities. For 19 oxide and nitride films the median was 0.8 too, but that range was 0.5 to 1.6, and it predicted the changes between one laboratory's films no better than assuming none. In–Zn and In–Ga–Zn oxides read 0.45 to 0.75, and no oxide of Hf or Zr could be checked. Other temperatures are nearly unchecked, and the cold values can be much lower still, as Si₃N₄'s was at 100 K.", "at_300_k_w_per_m_k": 0.813, "along_x_y_and_z_at_300_k_w_per_m_k": [0.843, 0.814, 0.781], "by_temperature_w_per_m_k": {"100 K": 0.399, "150 K": 0.553, "200 K": 0.668, "250 K": 0.752, "300 K": 0.813, "400 K": 0.889, "500 K": 0.932, "600 K": 0.958}}, "dielectric_response": {"method": "Perturbation theory in r²SCAN+rVV10 by our DFT code, on a shifted 2×2×2 mesh, with the ions' part from the harmonic modes at Γ. One soft mode can dominate that part in a cell.", "known_error": "These weren't themselves checked against measurements. In 356 oxide cells both constants were a median 2% above those of a method in VASP, whose static constant erred by about 25% against measured oxides. That one was 1.6 to 1.8 times too high for five of nine films with much La or Zr, and only 0.4 to 0.6 of the four highest measured constants, those of Nb₂O₅, SrTa₂O₆, LaLuO₃ and a bismuth borate.", "electronic_dielectric_constant": 3.92, "static_dielectric_constant": 12.8, "mean_born_charges_e": {"Al": 2.94, "Ga": 3.01, "In": 3.36, "O": -2.05, "Sn": 4.01}}, "notes_on_the_results": {"remarks": ["1 of the 6 melts showed Bragg peaks at first, and ended amorphous only when cooled again, faster."]}, "run_times": ["r²SCAN+rVV10 relaxation, perturbation theory with a field and Allen–Feldman sums in our DFT code (100 atoms): 510 s on 16 vCPUs (AMD EPYC)."]}